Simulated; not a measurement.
{"formula": "Y4RhAl", "space_group": "F-43m", "property": "Raman spectrum", "method": {"name": "harmonic modes at Γ, from force constants by perturbation theory in r²SCAN", "program": "The DFT code, with our own scripts for the modes and their symmetries", "known_error": "In our tests on 8 metals, half of 23 measured Raman lines were met within 2.1%, but three were 13 to 15% off."}, "notes": ["The lines' areas aren't calculated.", "The k-points can move a metal's low modes far: in our tests a denser mesh raised one by half in one metal, and made a large imaginary one real in another."], "caution": "Some of these results are doubtful; see the notes after them.", "values": {"lines_allowed_by_symmetry": 21, "strongest_line_cm-1": null, "strongest_line_percent_of_area": null, "strongest_line_efficiency_1e-9_per_cm_per_sr": null, "total_efficiency_1e-9_per_cm_per_sr": null, "lines": [{"frequency_cm-1": 56, "symmetry": "E", "kinetic_energy_and_motion": "Y 80%, Rh 20%"}, {"frequency_cm-1": 74, "symmetry": "T2", "kinetic_energy_and_motion": "Y 59%, Rh 39%"}, {"frequency_cm-1": 94, "symmetry": "E", "kinetic_energy_and_motion": "Y 87%"}, {"frequency_cm-1": 100, "symmetry": "T2", "kinetic_energy_and_motion": "Y 58%, Rh 39%"}, {"frequency_cm-1": 103, "symmetry": "A1", "kinetic_energy_and_motion": "Y 66%, Rh 34%"}, {"frequency_cm-1": 106, "symmetry": "T2", "kinetic_energy_and_motion": "Y 91%"}, {"frequency_cm-1": 111, "symmetry": "E", "kinetic_energy_and_motion": "Rh 66%, Y 33%"}, {"frequency_cm-1": 129, "symmetry": "T2", "kinetic_energy_and_motion": "Y 93%"}, {"frequency_cm-1": 134, "symmetry": "T2", "kinetic_energy_and_motion": "Y 89%"}, {"frequency_cm-1": 140, "symmetry": "A1", "kinetic_energy_and_motion": "Y 89%"}, {"frequency_cm-1": 144, "symmetry": "T2", "kinetic_energy_and_motion": "Y 67%, Rh 29%"}, {"frequency_cm-1": 148, "symmetry": "T2", "kinetic_energy_and_motion": "Y 85%"}, {"frequency_cm-1": 150, "symmetry": "A1", "kinetic_energy_and_motion": "Y 97%"}, {"frequency_cm-1": 156, "symmetry": "E", "kinetic_energy_and_motion": "Y 99%"}, {"frequency_cm-1": 157, "symmetry": "A1", "kinetic_energy_and_motion": "Rh 53%, Y 47%"}, {"frequency_cm-1": 172, "symmetry": "T2", "kinetic_energy_and_motion": "Y 70%, Rh 29%"}, {"frequency_cm-1": 182, "symmetry": "T2", "kinetic_energy_and_motion": "Al 67%, Y 32%"}, {"frequency_cm-1": 186, "symmetry": "T2", "kinetic_energy_and_motion": "Y 79%, Al 20%"}, {"frequency_cm-1": 201, "symmetry": "E", "kinetic_energy_and_motion": "Al 98%"}, {"frequency_cm-1": 208, "symmetry": "T2", "kinetic_energy_and_motion": "Al 95%"}, {"frequency_cm-1": 241, "symmetry": "A1", "kinetic_energy_and_motion": "Al 99%"}], "optical_modes_by_where_symmetry_allows_them": {"Raman": "5A1 + 5E", "Raman and infrared": "11T2", "neither Raman nor infrared": "7T1"}}, "structure": {"cell": {"a": 13.52}, "sites": [["Y", "16e", 0.1015, 0.1015, 0.1015], ["Y", "24f", 0.3126, 0, 0], ["Y", "24g", 0.5574, 0.25, 0.25], ["Rh", "16e", 0.8921, 0.8921, 0.8921], ["Al", "16e", 0.3275, 0.3275, 0.3275]], "relaxed_in": "r²SCAN", "starting_structure": "a calculated one from the Materials Cloud three-dimensional crystals database, as copied in the data set Massive Atomic Diversity"}, "ground_state": {"method": "r²SCAN", "program": "dft", "energy_above_hull_meV_per_atom": 0, "magnetic_order": "none"}, "notes_on_the_results": {"notes": ["In r²SCAN the crystal has no gap, so any laser would be in resonance.", "A separate calculation of its harmonic spectrum, by frozen waves, found no imaginary mode at its own wavevectors."]}, "run_times": {"this_property": ["r²SCAN DFPT Γ-point phonons with their ground state (24 atoms, 6×6×6 k-mesh): 1.7 h on 16 vCPUs (AMD EPYC)."]}}